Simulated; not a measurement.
{"formula": "GaP", "space_group": "F-43m", "property": "a dopant's or impurity's charge states, levels and formation energy", "of": {"defect": "interstitial H"}, "series": ["Guests between the atoms in GaP (F-43m)", "H between the atoms in different crystals"], "results": {"r²SCAN": {"method": {"name": "r²SCAN supercell at one k-point, searched from several starting structures in PBEsol, corrected for its size, and set against HSE06's band edges, with the energies of the states that are stable or nearly so from a larger supercell of 128 atoms", "program": "VASP 6.6.1 for the supercells and the alignment of the band edges, and our DFT code for the host's permittivities, gap in HSE06 and competing phases, with our own scripts for the search, the relaxations and the size correction", "known_error": "As it's run here, 10 levels of interstitial hydrogen were 0.07 eV from measured ones on average, or 25% of their mean depth, and mostly too deep. The tests of the method as it's run here weren't blind: the calculation, and our rules for which values count, were refined after results on those cases had been seen, though nothing was fitted to them. With earlier builds and no larger supercell, a blind test passed our mark on hydrogen in eight semiconductors, whose depths were 0.07 eV from measured ones on average (17% of the mean depth). Formation energies were checked only for 8 interstitial 3d metals in Si, and were 0.43 eV (16%) from measured ones on average, and mostly too low.", "formation_energies": "They are VASP's, all raised by 0.01 eV, which is our DFT code's difference from it on single points at a charge of +1, each with its own elements. That is because VASP's PAW files here are lighter."}, "values": {"host_band_gap_in_HSE06_eV": 2.26, "stable_charges": [1, -1], "transition_levels": [{"charges": "+1/-1", "above_valence_band_eV": 1.27, "below_conduction_band_eV": 0.98}], "formation_energy_with_fermi_level_at_valence_band_top_eV": {"+1": 1.19, "-1": 3.74}, "formation_energy_with_fermi_level_in_mid_gap_eV": 2.32, "growth_for_these_energies": {"favours_the_defect": "most", "chemical_potentials_from_elements_at_0_K_eV": {"H": -0.71}, "in_equilibrium_with": ["H₂ gas at 1000 K and 1 bar"]}}, "bader_charges": {"method": "Bader's partition of r²SCAN's density in our DFT code, on VASP's structures and spins, in units of e. They are usually much smaller than formal charges.", "by_the_cell's_charge": {"+1": {"guest": -0.57, "nearest_neighbours": [{"element": "P", "count": 1, "mean_charge": -0.1, "in_the_perfect_crystal": -0.92}]}, "−1": {"guest": -0.49, "nearest_neighbours": [{"element": "Ga", "count": 1, "mean_charge": 1.01, "in_the_perfect_crystal": 0.92}]}}}, "second_code": {"method": "Our DFT code repeated the stable states in r²SCAN as single points on VASP's structures and spins, with its own PAW files and its own energies of the elements. It then searched each for a lower electronic state, with the spin free and the atoms held. The structures, the band edges, any change in a larger supercell and any hydrogen-like estimate are taken from the first calculation, so those aren't checked.", "levels_above_valence_band": {"(+1/−1)": {"VASP_eV": 1.27, "dft_eV": 1.27, "difference_as_percent_of_the_gap": -0.3}}, "formation_energy_from_the_elements_in_mid_gap": {"VASP_eV": 1.6, "dft_eV": 1.61, "difference_as_percent": 0.6}, "search_by_charge": {"+1": "It found no state more than 0.05 eV lower.", "−1": "It found no state more than 0.05 eV lower."}}, "g0w0": {"method": "Our DFT code ran G₀W₀ from r²SCAN, without spin–orbit coupling, on the host's own cell, with a k-mesh of 4×4×4, and on the defect's closed shells, with the supercell's 54 sites and one k-point. A closed shell's quasiparticle gives the level with the atoms held, and our own code corrects that for the cell's size, taking its charge as a point. VASP's energy of the relaxation that follows is added where an electron leaves, and subtracted where one arrives. A level that takes several electrons at once is the mean of its steps. These levels weren't converged in the cell's size or checked against measurements, and a d or f level can depend strongly on the functional from which G₀W₀ starts.", "host's_gap_eV": 2.4, "levels": {"(+1/−1)": {"r²SCAN's_level_as_percent_of_HSE06's_gap": 56, "G₀W₀'s_level_above_its_valence_band_eV": 1.4, "as_percent_of_its_gap": 58, "steps": [{"from_charge": 1, "to_charge": 0, "G₀W₀'s_level_with_the_atoms_held_eV": 2.09, "doubt": "Relaxed from its copy nearest the initial structure, the final state lies 0.09 eV higher in this supercell, so the relaxation energy is unsure by at least that difference.", "change_in_a_larger_supercell_eV": 0.03}, {"from_charge": -1, "to_charge": 0, "G₀W₀'s_level_with_the_atoms_held_eV": 0.44, "r²SCAN's_relaxation_energy_eV": 0.68, "doubt": "Relaxed from its copy nearest the initial structure, the final state lies 0.12 eV higher in this supercell, so the relaxation energy is unsure by at least that difference.", "change_in_a_larger_supercell_eV": -0.04}]}}}}, "HSE06": {"method": {"name": "HSE06 supercell at one k-point, with the atoms relaxed from where r²SCAN left them after a search in PBEsol, and corrected for its size, with r²SCAN's changes of energy in a larger supercell of 128 atoms", "program": "Our DFT code, after the semilocal runs in VASP 6.6.1, with our own scripts for the search, the relaxations and the size correction", "known_error": "As it's run here, 10 levels of interstitial hydrogen were 0.06 eV from measured ones on average, or 23% of their mean depth. The tests of the method as it's run here weren't blind: the calculation, and our rules for which values count, were refined after results on those cases had been seen, though nothing was fitted to them. With an earlier build of VASP, no larger supercell and the atoms held, a blind test passed our mark on hydrogen in eight semiconductors, whose depths were 0.09 eV from measured ones on average (20% of the mean depth)."}, "values": {"host_band_gap_eV": 2.26, "stable_charges": [1, -1], "transition_levels": [{"charges": "+1/-1", "above_valence_band_eV": 1.29, "below_conduction_band_eV": 0.97}]}}, "DD-RSH-CAM": {"method": {"name": "DD-RSH-CAM supercell at one k-point, with the atoms relaxed from where r²SCAN left them after a search in PBEsol, and corrected for its size, with r²SCAN's changes of energy in a larger supercell of 128 atoms", "program": "Our DFT code, after the semilocal runs in VASP 6.6.1, with our own scripts for the search, the relaxations and the size correction", "known_error": "As it's run here, 10 levels of interstitial hydrogen were 0.18 eV from measured ones on average, or 67% of their mean depth, and mostly too deep. We count that as a miss. The tests of the method as it's run here weren't blind: the calculation, and our rules for which values count, were refined after results on those cases had been seen, though nothing was fitted to them. With an earlier build of VASP, no larger supercell and the atoms held, a blind test passed our mark on hydrogen in eight semiconductors, whose depths were 0.13 eV from measured ones on average (29% of the mean depth)."}, "values": {"host_band_gap_eV": 2.31, "stable_charges": [1, -1], "transition_levels": [{"charges": "+1/-1", "above_valence_band_eV": 1.31, "below_conduction_band_eV": 1.0}]}}}, "formation_energy_from_the_elements_in_mid_gap": {"about": "The guest comes from its element at 0 K, and any atom that it replaces returns to its own, so no compound limits their chemical potentials. The Fermi level is in the middle of HSE06's gap, and each method has its own lowest charge there. The elements have r²SCAN's structures and magnetic orders in each method, but for weak moments and moves worth under 0.05 eV, and any change that r²SCAN found in a larger supercell is added in each. Unless it's noted otherwise, the r²SCAN and rev-vdW-DF2 values are VASP's, shifted by our DFT code's difference from it on single points in r²SCAN. The HSE06 value comes from the same code and supercells as its levels, with no dispersion forces. The rev-vdW-DF2 value comes from single points in VASP on r²SCAN's structures and spins, at each charge within 0.5 eV of the lowest in r²SCAN. HSE06's and rev-vdW-DF2's formation energies haven't been checked against measurements.", "r²SCAN": {"program": "VASP, shifted towards our DFT code", "charge": 1, "energy_eV": 1.61}, "HSE06": {"program": "our DFT code", "charge": 1, "energy_eV": 1.61, "by_charge_with_fermi_level_at_valence_band_top_eV": {"+1": 0.48, "−1": 3.06}}, "rev-vdW-DF2": {"program": "VASP, shifted towards our DFT code", "charge": 1, "energy_eV": 1.64}, "agreement": {"on_the_sign": "they agree", "spread_eV": 0.03, "spread_as_percent_of_the_mean_size": 2}}, "explaining_quantities": {"about": "These are for the first supercell, and the charges that came out stable, except those whose energy is only an estimate. Each functional relaxes from the last one's structure, and stops once it's predicted to gain under 8 meV more (16 in r²SCAN, after its first step), so distances may be a few hundredths of an Å off its own minimum, or still the last one's. One k-point can split bonds that should be equal, by as much as 6% for a soft centre in a narrow gap, and so a splitting of that size doesn't show a real distortion. A guest's move off its site may be false too. Orbitals are Kohn–Sham ones at the supercell's one k-point, which misses the band edges, and count from that functional's own valence-band top with no correction for the cell's charge, so they aren't transition levels. The nearest atoms needn't all be bonded.", "host_band_edges_on_r²SCAN's_structure_with_the_mean_potentials_aligned": {"r²SCAN": {"valence_band_top_eV": 0.0, "conduction_band_bottom_eV": 1.85}, "HSE06": {"valence_band_top_eV": -0.25, "conduction_band_bottom_eV": 2.01}}, "host_static_permittivity_in_r²SCAN_principal_values": [11.4, 11.4, 11.4], "r²SCAN": {"moments_and_shares": "within VASP's atomic spheres", "by_charge": {"+1": {"nearest_atoms_Å": {"P": [1.4, 2.91], "Ga": [1.88, 2.87]}, "largest_move_of_a_host_atom_Å": 0.54, "the_cell's_moment_μB": 0, "highest_filled_orbital": {"eV": -0.21, "percent_on_the_guest": 0}, "lowest_empty_orbital": {"eV": 1.72, "percent_on_the_guest": 3}}, "-1": {"nearest_atoms_Å": {"Ga": [1.7, 2.39, 2.4, 2.42]}, "largest_move_of_a_host_atom_Å": 0.48, "the_cell's_moment_μB": 0, "highest_filled_orbital": {"eV": 0.13, "percent_on_the_guest": 23}, "lowest_empty_orbital": {"eV": 2.31, "percent_on_the_guest": 0}}}}, "HSE06": {"moments_and_shares": "Hirshfeld's and Voronoi's, in our DFT code", "by_charge": {"+1": {"nearest_atoms_Å": {"P": [1.41, 2.92], "Ga": [1.89, 2.88]}, "largest_move_of_a_host_atom_Å": 0.56, "the_cell's_moment_μB": 0, "highest_filled_orbital": {"eV": -0.27, "percent_on_the_guest": 0}, "lowest_empty_orbital": {"eV": 2.2, "percent_on_the_guest": 10}}, "-1": {"nearest_atoms_Å": {"Ga": [1.73, 2.37, 2.37, 2.4]}, "largest_move_of_a_host_atom_Å": 0.51, "the_cell's_moment_μB": 0, "highest_filled_orbital": {"eV": 0.04, "percent_on_the_guest": 26}, "lowest_empty_orbital": {"eV": 2.74, "percent_on_the_guest": 1}}}}, "DD-RSH-CAM": {"moments_and_shares": "Hirshfeld's and Voronoi's, in our DFT code", "by_charge": {"+1": {"nearest_atoms_Å": {"P": [1.42, 2.91], "Ga": [1.89, 2.87]}, "largest_move_of_a_host_atom_Å": 0.55, "the_cell's_moment_μB": 0, "highest_filled_orbital": {"eV": -0.26, "percent_on_the_guest": 0}, "lowest_empty_orbital": {"eV": 2.3, "percent_on_the_guest": 10}}, "-1": {"nearest_atoms_Å": {"Ga": [1.75, 2.36, 2.37, 2.39]}, "largest_move_of_a_host_atom_Å": 0.51, "the_cell's_moment_μB": 0, "highest_filled_orbital": {"eV": 0.01, "percent_on_the_guest": 26}, "lowest_empty_orbital": {"eV": 2.8, "percent_on_the_guest": 1}}}}}, "structure": {"host": {"relaxed_in": "r²SCAN", "relaxed_by": "our DFT code", "cell": {"a": 5.452}, "sites": [["Ga", "4a", 0, 0, 0], ["P", "4c", 0.25, 0.25, 0.25]], "starting_structure": "a measured one from the Crystallography Open Database"}, "defect_in_r²SCAN": {"supercell_vectors_Å": [[-8.178, 0.0, 8.178], [0.0, 8.178, 8.178], [-8.178, 8.178, 0.0]], "the_16_nearest_atoms_from_the_guest_by_charge_Å": {"+1": [["P", 0.57, -0.87, -0.93], ["Ga", -1.34, 0.99, 0.87], ["Ga", 1.81, -2.14, 0.61], ["P", 0.36, 2.09, 2.0], ["Ga", 1.79, 0.7, -2.22], ["Ga", -1.07, -2.07, -2.16], ["P", -2.41, -0.71, 1.97], ["P", -2.41, 2.07, -0.83], ["P", 3.08, -0.69, 1.94], ["P", 3.07, 2.04, -0.77], ["Ga", 1.71, 0.66, 3.32], ["Ga", 1.71, 3.42, 0.57], ["P", 0.36, -3.42, 1.93], ["Ga", -0.98, -2.05, 3.31], ["P", 0.35, 2.03, -3.51], ["Ga", -0.99, 3.42, -2.16]], "-1": [["Ga", -0.98, 1.0, -0.97], ["Ga", 1.44, 1.26, 1.44], ["Ga", 1.45, -1.44, -1.25], ["Ga", -1.26, -1.44, 1.48], ["P", 0.16, -0.13, -2.7], ["P", -2.7, -0.13, 0.17], ["P", 0.14, 2.73, 0.15], ["P", 0.09, -2.82, 0.11], ["P", 2.84, -0.08, 0.09], ["P", 0.08, -0.08, 2.85], ["P", -2.51, 2.53, -2.49], ["Ga", -1.25, -1.45, -4.0], ["Ga", -4.01, -1.45, -1.24], ["Ga", 1.48, 1.28, -4.01], ["Ga", -4.02, 1.28, 1.48], ["Ga", 1.47, 4.03, -1.25]]}}}, "notes": {"on all the methods": ["Charges from +1 to −1 were calculated, in a supercell of 54 atoms whose images lie 11.6 Å apart. There, at one mean-value k-point, away from Γ, VASP relaxed 53 defect structures with PBEsol, and then, with r²SCAN, the best at each charge that the defect held. A relaxation stops, often at its first step in the second functional, once it is predicted to gain under 4 meV more in the first or 8 meV in the second (16 after its first step), and that gain is counted. One that runs out of steps may have up to 50 meV left. The size correction (after Kumagai and Oba) uses a static permittivity of 11.4. Of the structures in PBEsol, 36 began from random places, at charges of +1, 0 and −1. Where PBEsol left other forms near the best there, the lowest few were relaxed in r²SCAN too. Last, three in PBEsol began from the best structure of a nearby charge. That stage, with its finds carried to nearby charges, lowered the first supercell's own state by 0.12 eV at 0. Since the first supercell's size can decide between close structures, one more of them, at a charge of +1, was relaxed in r²SCAN in a larger one too. No clearly lower state came of that.", "Only the nearest neighbours are listed, so longer bonds may be left out.", "Every value leaves out spin–orbit coupling, which in r²SCAN narrows the host's gap by 0.03 eV (1%).", "The host was relaxed with its symmetry kept. On a coarser k-mesh that both codes took, VASP's gap with the supercell's PAW files differs from our DFT code's in HSE06 by +0.000 eV (+0.0%), and in DD-RSH-CAM by +0.011 eV (+0.5%).", "DD-RSH-CAM's share of exact exchange comes from the electronic permittivity in r²SCAN, and wasn't made self-consistent. Fitted to the screening in the random-phase approximation on r²SCAN's bands, its inverse range is 1.25 Å⁻¹.", "The search can still miss a lower structure. In 91 settled defects of a random sample, twelve further random starting structures at each charge that they held lowered the least energy at some Fermi level by over 0.1 eV in 11, in r²SCAN's first supercell. The median of those falls was 0.4 eV (17% of the gap), and the largest 1.9 eV. Counting unstable charges too, 27 of 424 states fell by over 0.1 eV. This record's values include no such further random structures.", "At a charge of 0, the stage with random starts replaced the search's earlier state, for a gain of under 0.5 eV. That earlier state didn't go on to any larger supercell or hybrid, where it could be the lower. ", "To scale any error here, 0.1 eV is 4.4% of this crystal's gap in HSE06. The tests and other runs of ours that the methods' notes cite mostly used earlier builds of the programs."], "on r²SCAN": ["Aligned by the mean electrostatic potential, HSE06's valence-band top lies 0.25 eV below r²SCAN's, and its conduction-band bottom 0.16 eV above r²SCAN's, whose gap is 1.85 eV with the supercell's settings. Unless it is said below, a deep level stays put while those edges move, so its depth changes by that edge's shift.", "With r²SCAN, VASP also relaxed the states that are stable or nearly so in a larger supercell, of 128 atoms whose images lie 15.4 Å apart, and corrected them likewise. That changed their energies by +0.01 eV at +1, +0.04 eV at 0, +0.07 eV at 0 with the electron trapped and 0.00 eV at −1. The results include those changes, while the structures and the relaxation that follows a capture are the first cell's. Any other charge takes the change of the nearest one that was repeated without a trapped carrier. Counting from the valence-band top, the first cell alone gave (+1/−1) at 1.28 eV.", "The level (+1/−1) takes more than one electron at once (negative U), and there the charge 0 lies 0.25 eV higher with its electron self-trapped (and its self-interaction taken out).", "At a charge of +1, it has 1 P at 1.40 Å. At a charge of −1, it has 1 Ga at 1.70 Å.", "The following capture's numbers are only for information, and aren't settled, since one of its two states is never stable. At a charge of 0 the defect can capture a hole from the valence-band top, which frees 1.52 eV. The atoms then move, by 2.4 amu^½ Å in mass-weighted distance, and give 0.42 eV to phonons, so the emission peaks at 1.11 eV. Of that relaxation, 0.06 eV is the correction for the cell's size, mostly for the ions' polarisation beyond it. The motion and its forces are only those within the cell. By the forces that set off that motion, the phonons' mean energy is 165 meV, and so the Huang–Rhys factor is 2.5. That makes the band 0.62 eV wide at half its height in the cold, and 0.62 eV at 300 K. The two states' parabolas cross 0.73 eV up, which is the classical barrier to capture without light. Any error in HSE06's gap passes into these energies. This capture is at the level (+1/0), 1.52 eV above the valence-band top and 0.74 eV below the conduction-band bottom. That isn't among the levels above, since the state at a charge of 0 misses being stable by 0.25 eV where it comes nearest. In that state the electron traps itself. 30% of its orbital is on one Ga, with 29% on one P nearby. The Ga's 3 bonds to P, of 2.28 to 2.31 Å, lengthen by between 0.00 and 0.03 Å. The Ga moves 0.20 Å relative to those neighbours. Another bond of 1.40 Å, between one H and one P, lengthens by 0.16 Å. Farther out, one H at 1.88 Å moves most, by 0.35 Å.", "With the Fermi level at the valence-band top, the formation energy is 2.71 eV at a charge of 0. By these runs that charge is never stable.", "H₂ is taken as no richer than at 1000 K and 1 bar, and all else is at 0 K.", "The chemical potentials rest on energies at 0 K in r²SCAN, by our DFT code, of the elements, the host and any competing phases, each relaxed within its symmetry and searched for lower magnetic states in small cells. Those phases were picked from lists of known and predicted crystals by earlier calculations and learned potentials' estimates, so one may have been missed. Unmeasured cells that seem to be only the host with a little of the guest weren't counted."], "on HSE06": ["Our DFT code then relaxed the perfect cell and four of the defect's structures in HSE06, on the same lattice. The perfect cell's atoms hardly moved. The valence-band top is the perfect cell's highest level, moved by HSE06's step from its k-point to the true top, and the gap of 2.3 eV is HSE06's by our DFT code.", "At each structure's end our DFT code searched for a lower electronic state, with the net spin free. The atoms were held in that search, so it can miss a state that is lower only once they have moved. For the states that count it found none more than 0.03 eV lower.", "With r²SCAN, VASP also relaxed the states that are stable or nearly so in a larger supercell, of 128 atoms whose images lie 15.4 Å apart, and corrected them likewise. That changed their energies by +0.01 eV at +1, +0.07 eV at 0 and 0.00 eV at −1. HSE06 wasn't run in that cell, and its energies at those charges are given the same changes. Any other charge takes the change of the nearest one that was repeated without a trapped carrier. Where its own electron is spread and not trapped, that state takes the change of the one without it.", "As the Fermi level rises through the gap, the defect's charge goes from +1 to −1. (+1/−1) lies 1.29 eV above the valence-band top and 0.97 eV below the conduction-band bottom. It takes more than one electron at once (negative U), and there the charge 0 lies 0.34 eV higher.", "Counting from the valence-band top, the study from r²SCAN's energies, in the same gap, has (+1/−1) at 1.27 eV.", "At a charge of +1, it has 1 P at 1.41 Å. At a charge of −1, it has 1 Ga at 1.73 Å.", "The defect's own relaxation in HSE06 gained 0.01 eV at +1, 0.01 eV at 0 and 0.02 eV at −1.", "From H₂ gas at 1000 K and 1 bar, whatever else that would form, H⁺ costs 1.19 eV with the Fermi level at the valence-band top.", "The following capture's numbers are only for information, and aren't settled, since one of its two states isn't counted as stable. At a charge of 0 the defect can capture an electron from the conduction-band bottom, which frees 1.31 eV. The atoms then rearrange, by 5.5 amu^½ Å in mass-weighted distance, and give 0.95 eV to phonons, so the emission peaks at 0.36 eV. Of that relaxation, 0.07 eV is the correction for the cell's size, mostly for the ions' polarisation beyond it. The motion and its forces are only those within the cell. An atom moves by 1.5 Å or more, even to the nearest copy of the final structure. Any error in HSE06's gap passes into these energies. So this capture's relaxation probably includes a step from one well to another, which one pair of parabolas doesn't describe, and no phonon energy, Huang–Rhys factor, barrier or width is given. This capture is at the level (0/−1), 0.95 eV above the valence-band top and 1.31 eV below the conduction-band bottom. That isn't among the levels above, since the state at a charge of 0 misses being stable by 0.34 eV where it comes nearest. In that state, with one unpaired electron and 51% of the atoms' spin on one Ga, one P and one H, it has 1 P at 1.52 Å."], "on DD-RSH-CAM": ["Our DFT code then relaxed the perfect cell and four of the defect's structures in DD-RSH-CAM, on the same lattice. The perfect cell's atoms hardly moved. The valence-band top is the perfect cell's highest level, moved by DD-RSH-CAM's step from its k-point to the true top, and the gap of 2.3 eV is DD-RSH-CAM's by our DFT code. DD-RSH-CAM's share of exact exchange falls from 100% at short range to 11% at long range, which is the inverse of the crystal's electronic permittivity, and is half way between at 0.4 Å.", "At each structure's end our DFT code searched for a lower electronic state, with the net spin free. The atoms were held in that search, so it can miss a state that is lower only once they have moved. For the states that count it found none more than 0.03 eV lower.", "With r²SCAN, VASP also relaxed the states that are stable or nearly so in a larger supercell, of 128 atoms whose images lie 15.4 Å apart, and corrected them likewise. That changed their energies by +0.01 eV at +1, +0.07 eV at 0 and 0.00 eV at −1. DD-RSH-CAM wasn't run in that cell, and its energies at those charges are given the same changes. Any other charge takes the change of the nearest one that was repeated without a trapped carrier. Where its own electron is spread and not trapped, that state takes the change of the one without it.", "As the Fermi level rises through the gap, the defect's charge goes from +1 to −1. (+1/−1) lies 1.31 eV above the valence-band top and 1.00 eV below the conduction-band bottom. It takes more than one electron at once (negative U), and there the charge 0 lies 0.35 eV higher.", "Counting from the valence-band top, the study from r²SCAN's energies, in HSE06's gap of 2.3 eV, has (+1/−1) at 1.27 eV. That puts (+1/−1) 0.99 eV below HSE06's conduction-band bottom.", "At a charge of +1, it has 1 P at 1.42 Å. At a charge of −1, it has 1 Ga at 1.75 Å.", "The defect's own relaxation in DD-RSH-CAM gained 0.01 eV at +1, 0.01 eV at 0 and 0.03 eV at −1.", "From H₂ gas at 1000 K and 1 bar, whatever else that would form, H⁺ costs 1.16 eV with the Fermi level at the valence-band top.", "The following capture's numbers are only for information, and aren't settled, since one of its two states isn't counted as stable. At a charge of 0 the defect can capture an electron from the conduction-band bottom, which frees 1.35 eV. The atoms then rearrange, by 5.5 amu^½ Å in mass-weighted distance, and give 1.01 eV to phonons, so the emission peaks at 0.34 eV. Of that relaxation, 0.07 eV is the correction for the cell's size, mostly for the ions' polarisation beyond it. The motion and its forces are only those within the cell. An atom moves by 1.5 Å or more, even to the nearest copy of the final structure. Any error in DD-RSH-CAM's gap passes into these energies. So this capture's relaxation probably includes a step from one well to another, which one pair of parabolas doesn't describe, and no phonon energy, Huang–Rhys factor, barrier or width is given. This capture is at the level (0/−1), 0.96 eV above the valence-band top and 1.35 eV below the conduction-band bottom. That isn't among the levels above, since the state at a charge of 0 misses being stable by 0.35 eV where it comes nearest. In that state, with one unpaired electron and 51% of the atoms' spin on one Ga, one P and one H, it has 1 P at 1.52 Å."]}, "run_times": ["HSE06 single point, with a search for lower states, in our DFT code (54 atoms): 12 s on one H100.", "HSE06 relaxation, with a search for lower states, in our DFT code (54 atoms): 13 s on one H100.", "HSE06 band edges of the host in our DFT code (2 atoms): 9 s on 16 vCPUs (AMD EPYC).", "HSE06 relaxation, with a search for lower states, in our DFT code, 4 runs (55 atoms): 13 to 29 s each on one H200.", "DD-RSH-CAM single point, with a search for lower states, in our DFT code, 2 runs (54 to 55 atoms): 18 to 21 s each on one H200.", "DD-RSH-CAM relaxation, with a search for lower states, in our DFT code (54 atoms): 19 s on one H100.", "DD-RSH-CAM band edges of the host in our DFT code (2 atoms): 13 s on 16 vCPUs (AMD EPYC).", "DD-RSH-CAM relaxation, with a search for lower states, in our DFT code, 4 runs (55 atoms): 20 to 31 s each on one H200.", "HSE06 single point of a reference in our DFT code (2 atoms): 5 s on 8 vCPUs (AMD EPYC).", "HSE06 single point, with a search for lower states, in our DFT code (55 atoms): 13 s on one H200.", "HSE06 relaxation, with a search for lower states, in our DFT code (55 atoms): 908 s on 8 vCPUs (Intel Xeon).", "DD-RSH-CAM single point of a reference in our DFT code (2 atoms): 10 s on 8 vCPUs (AMD EPYC).", "DD-RSH-CAM relaxation, with a search for lower states, in our DFT code (55 atoms): 849 s on 8 vCPUs (Intel Xeon).", "r²SCAN single point, with a search for lower states, in our DFT code, 3 runs (54 to 55 atoms): 47 to 49 s each on 8 vCPUs (AMD EPYC).", "r²SCAN single point of a reference in our DFT code (2 atoms): 4 s on 8 vCPUs (AMD EPYC).", "G₀W₀ of the host in our DFT code (2 atoms): 5 s on 16 vCPUs (AMD EPYC).", "G₀W₀ of a doped supercell in our DFT code, 2 runs (55 atoms): 48 to 49 s each on 16 vCPUs (AMD EPYC)."]}